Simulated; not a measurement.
{"formula": "Hf2Ag", "space_group": "I4/mmm", "property": "dilute substitutional solute", "of": {"solute": "Mn"}, "method": {"name": "r²SCAN supercell, relaxed in a fixed cell and corrected for its strain", "program": "dft", "known_error": "In pure non-magnetic metals, plain r²SCAN missed 22 measured heats of solution by 0.13 eV on average and up to 0.5, 32 changes of volume by 0.6 Å³ and up to 3.8, with transition metals' the worst, and 18 bindings with a vacancy by 0.07 eV and up to 0.2, and all three heats at saturation were 0.3 to 0.7 eV too high; no compound was checked."}, "notes": ["One atom of Mn took the place of one of Ag or Hf in a supercell of 54 atoms that repeats every 9.6 Å, and the atoms were relaxed in the fixed cell. Each of two unlike sites was calculated.", "The values leave out spin–orbit coupling."], "structure": {"cell": {"a": 3.206, "c": 11.943}, "sites": [["Hf", "4e", 0, 0, 0.3353], ["Ag", "2a", 0, 0, 0]], "relaxed_in": "r²SCAN", "starting_structure": "a calculated one from the Materials Project"}, "values": {"replaces": "Ag", "heat_of_solution_from_its_element_eV": 0.4, "chemical_potential_of_the_replaced_atom_for_that_heat_from_its_element_eV": -0.32, "heat_of_solution_at_saturation_eV": 0.69, "change_of_volume_Å3_per_solute_atom": -0.5, "solute_moment_μB": 4.1}, "ground_state": {"method": "r²SCAN", "program": "dft", "energy_above_hull_meV_per_atom": 0, "magnetic_order": "none"}, "notes_on_the_results": {"notes": ["Its heat of solution on Ag is 0.40 eV, counted from antiferromagnetic δ-Mn (space group Im-3m, lower in r²SCAN than its usual form). That is for the growth of the host that favours the solute most, with a chemical potential, counted from the element at 0 K, of −0.32 eV for Ag, in equilibrium with elemental Hf. The heat would be 0.77 eV on Hf, in the growth that favours each. So those differences needn't be site preferences. The Mn prefers the site of Ag to that of Hf by 0.46 eV where the host is grown poorest in Ag, and the site of Ag to that of Hf by 0.17 eV where it is poorest in Hf. At saturation the heat on Ag is 0.69 eV, with chemical potentials, counted from the elements at 0 K, of −0.29 eV for Mn and −0.32 eV for Ag, in equilibrium with elemental Hf and solid HfMn₂ from the Materials Project. The higher the heat at saturation, the less dissolves.", "With the Mn on Ag, relaxing moves the nearest atoms: 8 Hf by 0.01 Å inwards; 4 Ag by 0.03 Å inwards. The Mn stays on the site, and as nearest neighbours has 8 Hf at 2.99 Å and 4 Ag at 3.18 Å. By the cell's stress and the host's bulk modulus, each atom of Mn would shrink the crystal by 0.5 Å³, or 2% of a mean atom's volume. The Mn has a moment of 4.06 μB. A real solute's may fluctuate or be screened, which this calculation can't show, and its size and heat depend on it. The cell has a net moment of 3.96 μB, along the solute's.", "On Hf the Mn would change the volume by −6.2 Å³, has a moment of 4.12 μB, and has 4 Ag at 2.96 Å and 8 Hf at 2.99 to 3.19 Å.", "No site between the atoms was calculated. Each cell was relaxed again after the Mn had been pushed 0.3 Å off its place, so that no symmetry could hold it. That gained no more than 0.02 eV. A lower form may still have been missed. Zero-point motion and the entropy of vibrations are left out."]}, "run_times": {"this_property": ["Choice of a supercell: 3 s on 16 vCPUs (AMD EPYC).", "r²SCAN single point, 3 runs (3 atoms, 2,700 k-points): 12 to 16 s each on 4 vCPUs, summing to 41 s.", "r²SCAN single point, 4 runs (54 atoms, spin-polarised): from 59 s (3×3×3 k-mesh) to 9.1 min (150 k-points) on 16 vCPUs, summing to 17 min.", "r²SCAN relaxation in a fixed cell, 8 runs (54 atoms, 3×3×3 k-mesh): from 26 s (3 steps) to 12 min (spin-polarised, 5 steps) on 16 vCPUs, summing to 28 min.", "Together these used 12 vCPU-hours.", "Its runs, timed or not, include those on the perfect crystal, but not any shared ones behind its elements' energies and its competing phases."]}}